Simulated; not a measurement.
{"material": "amorphous SiO₂/largely crystalline HfO₂ with an oxide layer of 75% Nb and 25% Lu", "family": "dipole layers between amorphous silica and largely crystalline hafnia", "design": {"dopant": "Lu", "codopant": "Nb", "share": 75}, "added_cations_1e14_per_cm2": {"Lu": 1.81, "Nb": 5.44}, "method": "Learned potentials made this structure. NEP89 quenched the two films, and PET-MAD relaxed them, and then, with every mass set to 25 u, melted the middle of the stack at 5000 K, held it at 3200 K for 4.5 ps, cooled it to 1400 K in 9 ps and then to 100 K, and relaxed it. r²SCAN at 500 eV (PAW, Γ point, dipole correction) then relaxed it for up to 12 steps, towards 0.12 eV/Å. Atoms tagged 0 stayed where the potentials put them, and those tagged 2 moved as one body. The undoped stacks' and crystalline oxides' values were calculated beforehand in the DFT code, with the same PAW files. A threshold shift is the vacuum step of a blank, which is the same stack with a layer of HfO₂, less this stack's.", "check_against_measurements": "This method missed its check: for six elements, differences between mean shifts were 0.32 V off, where 0.25 was allowed and predicting no change gives 0.44. That supports a large change's direction, and not its size. The other quantities are unchecked. No measured shift was compared for Lu. No measured shift was compared for Nb.", "limits": "There is no silicon channel, gate metal or fixed charge, and the layer was put at the interface by hand. The potentials have no explicit long-range electrostatics. PET-MAD's energies favour large dipoles more than r²SCAN's do, so it probably exaggerates differences between layers. The slab's free faces can set its gap. The melt's height is fixed by an assumed volume for each oxide, which the added thickness mostly repeats.", "note": "This is one small glass. Its step scatters from glass to glass by 0.6 to 1.2 V, depending on the layer, so only the mean of many is a prediction. A state's shares are as the DFT code divides it among the atoms, and another division would give other shares.", "zero_of_the_shifts": "The blank only adds HfO₂ to HfO₂, which should shift nothing, yet its vacuum step lies 0.26 ± 0.05 V from that of the stack with no layer, for an unknown cause. So the zero of these shifts is unsure by about that much, and those from the blank were mostly more negative than the measured ones. This layer's mean shift is negative from the blank and positive from the stack with no layer, so the calculation doesn't show which way it moves a threshold.", "threshold_shift_of_all_cells_V": {"mean": -0.07, "standard_error": 0.066, "cells": 128, "mean_from_the_stack_with_no_layer": 0.194}, "r2SCAN": {"vacuum_step_hafnia_less_silica_eV": -2.866, "slab_gap_eV": 0.489, "highest_filled_state_shares": {"O": 0.93, "Si": 0.07, "Hf": 0.0, "Nb": 0.0, "Lu": 0.0}, "lowest_empty_state_shares": {"O": 0.33, "Si": 0.01, "Hf": 0.03, "Nb": 0.63, "Lu": 0.0}, "threshold_shift_V": 1.248, "largest_force_left_eV_per_angstrom": 0.254, "dopants": {"Lu": {"effective_coordination_number": 5.24, "oxygen_bond_angstrom": 2.226, "share_of_its_oxygens_on_Si": 0.25, "share_of_its_oxygens_on_Hf": 0.67}, "Nb": {"effective_coordination_number": 4.75, "oxygen_bond_angstrom": 1.938, "share_of_its_oxygens_on_Si": 0.17, "share_of_its_oxygens_on_Hf": 0.58}}, "Si_O_Si_bridges": 44, "oxygens_on_one_Si": 8, "O_O_bonds": 0}, "structure_from_the_learned_potentials": {"cell_angstrom": [10.5, 10.5, 30.0], "elements": "O O O O O O Si Si O Si Si O Si Si O O O Si O O O O O Si O Si O O O O O O Si O O Si Si Si O Si O O O O Si O O O Si O O Si Si Si O Si O O O Si O Si O O O Si O O O Si O O O Hf O Hf O O Hf O O O O O Hf Hf O O O O O O Hf O Hf O O O O Hf O O O O O O Hf Hf Hf Hf O O Hf O O O Hf Hf O O O Hf O O O Hf Hf Hf O Hf O O O Hf Hf O O Hf O O O O O Hf O O Nb O O Nb Lu Lu Nb O O O O Nb O O O Nb O O O O Nb O O O", "tags": "01001011010111000000111110000110010111011001010100001110001000111111111121122112221212221211211211112221111212112222212221212222212112111211211111111111111111111111111111", "positions_angstrom": [[6.141, 8.973, 7.599], [7.729, 4.583, 13.369], [9.391, 1.949, 9.358], [10.166, 5.298, 6.552], [0.646, 7.655, 10.186], [6.963, 2.756, 8.711], [8.34, 3.177, 9.499], [8.606, 8.125, 13.523], [1.742, 6.793, 5.78], [4.558, 8.854, 10.806], [8.683, 5.002, 7.159], [8.759, 0.466, 11.354], [10.216, 2.727, 14.37], [3.929, 0.38, 14.319], [5.403, 3.307, 6.753], [3.148, 7.397, 7.957], [1.824, 9.548, 8.282], [3.17, 6.574, 6.553], [3.683, 3.306, 8.731], [4.172, 9.455, 9.348], [5.949, 9.402, 11.487], [9.194, 1.942, 13.388], [9.27, 5.881, 11.374], [3.391, 3.286, 10.372], [4.687, 7.211, 10.633], [0.199, 6.823, 6.303], [8.494, 9.266, 6.875], [4.538, 7.1, 5.824], [6.724, 8.22, 5.303], [3.637, 1.73, 10.745], [2.778, 4.572, 13.606], [7.877, 6.436, 6.937], [0.592, 8.653, 8.868], [1.984, 3.722, 11.163], [10.077, 9.801, 9.352], [9.064, 0.418, 9.788], [0.014, 6.967, 11.528], [6.45, 10.143, 12.846], [7.638, 0.006, 9.113], [7.822, 5.7, 12.112], [5.256, 9.96, 14.001], [3.407, 5.007, 6.804], [8.854, 4.558, 8.732], [1.211, 6.067, 12.16], [5.357, 8.448, 6.242], [6.702, 2.567, 16.375], [4.016, 9.436, 6.584], [3.229, 1.178, 13.156], [8.147, 7.855, 6.092], [7.968, 3.675, 6.473], [6.979, 1.038, 6.765], [7.304, 10.127, 7.586], [2.752, 0.637, 11.652], [5.258, 5.702, 10.265], [6.732, 1.261, 12.678], [4.506, 4.257, 7.72], [0.11, 7.644, 7.705], [5.345, 5.358, 8.633], [7.516, 7.07, 12.91], [3.329, 9.028, 8.032], [9.567, 7.525, 5.325], [6.842, 2.643, 7.101], [0.291, 3.916, 13.396], [7.788, 9.528, 13.486], [3.397, 9.577, 11.693], [8.212, 1.763, 12.136], [4.367, 4.5, 10.908], [4.466, 1.462, 15.441], [6.724, 5.536, 10.936], [1.529, 4.52, 12.517], [9.924, 8.094, 12.547], [8.973, 7.764, 15.028], [10.357, 3.72, 24.695], [3.421, 9.492, 19.328], [6.891, 8.02, 20.823], [10.356, 10.41, 23.17], [5.106, 9.292, 22.882], [6.812, 5.46, 21.058], [5.068, 6.856, 20.588], [5.105, 6.57, 22.683], [5.106, 4.04, 22.873], [6.854, 3.721, 24.692], [3.334, 5.506, 21.026], [8.606, 9.295, 22.877], [5.1, 1.767, 20.664], [6.856, 5.159, 23.163], [10.358, 6.526, 24.635], [10.354, 1.277, 24.646], [10.274, 2.817, 20.678], [1.605, 9.29, 22.878], [10.428, 5.483, 20.883], [3.376, 2.78, 20.5], [1.605, 7.818, 24.267], [3.29, 0.256, 20.963], [3.366, 4.038, 18.749], [8.607, 4.045, 22.881], [8.729, 0.427, 19.061], [7.452, 5.388, 16.339], [5.162, 8.43, 19.178], [6.835, 9.576, 19.327], [5.113, 1.319, 22.686], [8.606, 6.573, 22.68], [3.353, 8.966, 24.697], [6.913, 0.224, 21.02], [3.334, 7.649, 17.319], [1.53, 0.327, 18.857], [6.816, 4.35, 19.355], [1.606, 2.571, 24.271], [8.557, 6.957, 20.6], [5.105, 7.819, 24.27], [8.616, 3.042, 18.591], [5.15, 0.484, 19.186], [10.358, 5.157, 23.163], [3.356, 6.524, 24.639], [1.61, 6.568, 22.681], [10.354, 8.968, 24.694], [3.356, 10.404, 23.169], [10.368, 9.43, 19.185], [6.855, 6.527, 24.638], [6.856, 8.968, 24.695], [8.607, 1.325, 22.686], [1.548, 1.677, 20.455], [1.608, 4.038, 22.877], [8.408, 5.6, 19.089], [3.357, 3.718, 24.694], [3.357, 5.156, 23.164], [8.605, 7.823, 24.265], [5.107, 2.573, 24.268], [3.358, 1.276, 24.638], [8.669, 1.652, 20.644], [1.602, 1.318, 22.688], [8.477, 8.368, 18.835], [10.319, 5.731, 17.454], [6.856, 10.411, 23.17], [10.365, 4.451, 19.14], [10.41, 0.231, 20.972], [1.415, 3.186, 18.898], [8.606, 2.572, 24.272], [10.301, 8.02, 20.654], [3.417, 4.663, 16.821], [6.86, 1.278, 24.646], [1.807, 6.387, 15.607], [3.322, 2.153, 17.647], [1.743, 6.86, 20.635], [1.698, 8.313, 19.106], [1.83, 5.697, 18.904], [5.072, 1.47, 17.245], [3.398, 8.047, 20.873], [9.972, 0.77, 16.859], [1.347, 6.941, 17.276], [8.556, 7.179, 16.894], [1.801, 0.883, 16.569], [8.436, 1.641, 17.198], [9.04, 3.05, 15.598], [0.959, 2.045, 15.11], [4.291, 7.069, 14.811], [2.948, 9.871, 15.141], [7.128, 4.114, 15.132], [0.11, 8.377, 17.252], [8.074, 3.083, 11.134], [5.306, 4.439, 14.844], [4.457, 8.498, 16.117], [1.218, 0.669, 11.364], [5.364, 2.962, 18.685], [5.114, 5.44, 19.09], [6.92, 0.389, 17.424], [3.572, 5.349, 15.089], [6.92, 2.816, 20.72], [6.158, 8.249, 16.618], [4.032, 10.17, 17.31]]}, "structure_after_r2SCAN": {"cell_angstrom": [10.5, 10.5, 30.0], "elements": "O O O O O O Si Si O Si Si O Si Si O O O Si O O O O O Si O Si O O O O O O Si O O Si Si Si O Si O O O O Si O O O Si O O Si Si Si O Si O O O Si O Si O O O Si O O O Si O O O Hf O Hf O O Hf O O O O O Hf Hf O O O O O O Hf O Hf O O O O Hf O O O O O O Hf Hf Hf Hf O O Hf O O O Hf Hf O O O Hf O O O Hf Hf Hf O Hf O O O Hf Hf O O Hf O O O O O Hf O O Nb O O Nb Lu Lu Nb O O O O Nb O O O Nb O O O O Nb O O O", "tags": "01001011010111000000111110000110010111011001010100001110001000111111111121122112221212221211211211112221111212112222212221212222212112111211211111111111111111111111111111", "positions_angstrom": [[6.141, 8.973, 7.599], [7.88, 4.797, 13.307], [9.391, 1.949, 9.358], [10.166, 5.298, 6.552], [0.748, 7.684, 10.151], [6.963, 2.756, 8.711], [8.344, 3.178, 9.481], [8.621, 8.194, 13.37], [1.742, 6.793, 5.78], [4.553, 8.872, 10.812], [8.683, 5.002, 7.159], [8.748, 0.494, 11.363], [10.313, 2.979, 14.162], [3.933, 0.615, 14.22], [5.403, 3.307, 6.753], [3.148, 7.397, 7.957], [1.824, 9.548, 8.282], [3.17, 6.574, 6.553], [3.683, 3.306, 8.731], [4.172, 9.455, 9.348], [5.932, 9.461, 11.522], [9.229, 2.086, 13.359], [9.362, 5.983, 11.295], [3.448, 3.282, 10.35], [4.73, 7.217, 10.663], [0.199, 6.823, 6.303], [8.494, 9.266, 6.875], [4.538, 7.1, 5.824], [6.724, 8.22, 5.303], [3.638, 1.718, 10.667], [2.886, 4.795, 13.475], [7.877, 6.436, 6.937], [0.592, 8.653, 8.868], [2.053, 3.834, 11.081], [10.077, 9.801, 9.352], [9.072, 0.419, 9.79], [0.082, 7.081, 11.48], [6.479, 10.226, 12.832], [7.638, 0.006, 9.113], [7.895, 5.819, 11.975], [5.284, 10.136, 14.047], [3.407, 5.007, 6.804], [8.854, 4.558, 8.732], [1.32, 6.25, 12.114], [5.357, 8.448, 6.242], [6.89, 2.865, 15.914], [4.016, 9.436, 6.584], [3.227, 1.274, 13.004], [8.147, 7.855, 6.092], [7.968, 3.675, 6.473], [6.979, 1.038, 6.765], [7.304, 10.127, 7.586], [2.69, 0.641, 11.544], [5.29, 5.708, 10.248], [6.769, 1.328, 12.679], [4.506, 4.257, 7.72], [0.11, 7.644, 7.705], [5.345, 5.358, 8.633], [7.519, 7.23, 12.663], [3.329, 9.028, 8.032], [9.567, 7.525, 5.325], [6.842, 2.643, 7.101], [0.322, 4.144, 13.168], [7.784, 9.581, 13.536], [3.388, 9.585, 11.69], [8.241, 1.824, 12.113], [4.462, 4.471, 10.911], [4.508, 1.846, 15.17], [6.794, 5.549, 10.843], [1.631, 4.693, 12.381], [9.948, 8.243, 12.426], [9.02, 7.587, 14.792], [10.69, 4.529, 24.38], [3.756, 10.147, 19.083], [7.234, 8.764, 20.597], [10.688, 11.219, 22.855], [5.438, 10.101, 22.568], [7.133, 6.218, 20.661], [5.382, 7.482, 20.266], [5.437, 7.379, 22.369], [5.439, 4.85, 22.559], [7.186, 4.53, 24.378], [3.663, 6.283, 20.759], [8.938, 10.104, 22.562], [5.482, 2.484, 20.319], [7.188, 5.968, 22.849], [10.69, 7.335, 24.32], [10.686, 2.086, 24.332], [10.593, 3.547, 20.373], [1.937, 10.1, 22.563], [10.791, 6.227, 20.632], [3.74, 3.478, 20.19], [1.937, 8.627, 23.952], [3.586, 0.973, 20.675], [3.716, 4.544, 18.37], [8.939, 4.854, 22.566], [8.994, 0.941, 18.882], [7.543, 5.544, 16.672], [5.488, 9.001, 18.876], [7.148, 10.21, 19.112], [5.446, 2.128, 22.371], [8.938, 7.382, 22.366], [3.685, 9.775, 24.382], [7.197, 1.002, 20.735], [3.667, 7.906, 16.938], [1.877, 0.898, 18.59], [7.128, 5.017, 18.849], [1.938, 3.38, 23.957], [8.872, 7.641, 20.283], [5.437, 8.628, 23.955], [8.899, 3.477, 18.285], [5.434, 1.076, 18.927], [10.69, 5.966, 22.849], [3.688, 7.333, 24.324], [1.942, 7.377, 22.366], [10.686, 9.777, 24.379], [3.688, 11.214, 22.854], [10.665, 10.062, 18.739], [7.187, 7.336, 24.323], [7.188, 9.778, 24.381], [8.939, 2.134, 22.371], [1.88, 2.324, 20.158], [1.94, 4.847, 22.562], [8.856, 6.183, 18.844], [3.689, 4.527, 24.379], [3.689, 5.965, 22.849], [8.937, 8.632, 23.951], [5.44, 3.382, 23.953], [3.69, 2.085, 24.324], [8.989, 2.36, 20.304], [1.934, 2.127, 22.374], [8.713, 8.925, 18.519], [10.688, 6.167, 17.097], [7.188, 11.22, 22.856], [10.778, 5.095, 18.91], [10.756, 0.988, 20.674], [1.757, 3.745, 18.58], [8.938, 3.381, 23.958], [10.634, 8.74, 20.256], [3.461, 5.13, 16.474], [7.192, 2.087, 24.331], [1.991, 6.959, 15.184], [3.65, 2.601, 17.422], [2.059, 7.573, 20.298], [2.079, 8.91, 18.662], [2.104, 6.287, 18.648], [5.344, 1.878, 16.896], [3.705, 8.782, 20.576], [10.279, 1.098, 16.773], [1.622, 7.456, 16.931], [8.733, 7.476, 16.767], [2.054, 1.399, 16.33], [8.756, 2.097, 16.927], [9.29, 3.415, 15.467], [1.11, 2.373, 14.85], [4.529, 7.505, 14.432], [2.961, 10.233, 15.17], [7.222, 4.564, 15.081], [0.316, 8.818, 16.96], [8.091, 3.131, 11.118], [5.512, 5.024, 14.755], [4.869, 8.798, 15.856], [1.181, 0.672, 11.28], [5.715, 3.53, 18.266], [5.355, 5.999, 18.784], [7.239, 0.873, 17.174], [3.618, 5.882, 14.78], [7.248, 3.566, 20.334], [6.539, 8.375, 16.343], [4.58, 10.534, 16.996]]}, "run_times": ["melt and quench of 2 cells with the learned potential PET-MAD, 64 runs (170 atoms): 2,197 to 5,024 s each on 4 vCPUs (AMD EPYC, Intel Xeon).", "r²SCAN relaxation, 128 runs (170 atoms): 110 to 1,292 s each on 16 vCPUs (AMD EPYC, Intel Xeon).", "HSE06 single point, 4 runs (170 atoms): 473 to 808 s each on 16 vCPUs (AMD EPYC, Intel Xeon)."]}